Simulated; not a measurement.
{"formula": "Ti2Ni3Pt4", "space_group": "C2/m", "property": "Bader charges", "method": {"name": "r²SCAN, with Bader's analysis of the density", "program": "our DFT code", "known_error": "In our tests on over 100 crystals, our DFT code's and VASP's mean charges of an element differed by 0.01 e in the median, and by about 0.3 e at most, in perchlorates, where our DFT code's match a calculation with all the electrons."}, "notes": ["Sites are numbered by element in the order of the structure's list, and are given only where an element's atoms differ by 0.05 e or more.", "A Bader charge is not an oxidation state: in a salt it's usually smaller, and in an alloy it also counts how the atoms share the space.", "Our own script averages the atoms' charges, and gives any maximum of the density on a bond between two like atoms of a non-metal or metalloid to those atoms.", "Electrons between the atoms, as in an electride, count as an atom's unless the density has a maximum there.", "The values leave out spin–orbit coupling.", "The remaining notes are on the crystal's structure and ground state.", "r²SCAN can give a metal moments that are too large, or that the real one lacks, and can choose the wrong order."], "caution": "The crystal's structure or ground state is in some doubt; see the notes after the results.", "values": {"mean_charges_e": {"Ti": 1.61, "Ni": 0.02, "Pt": -0.82}, "charges_of_unlike_sites_e": {"Ni1": 0.06, "Ni2": -0.01}, "mean_basin_volumes_Å3": {"Ti": 8.8, "Ni": 11.4, "Pt": 17.8}}, "structure": {"cell": {"a": 8.436, "b": 3.827, "c": 7.98, "beta": 107.47}, "sites": [["Ti", "4i", 0.3295, 0, 0.7739], ["Ni", "2a", 0, 0, 0], ["Ni", "4i", 0.3366, 0, 0.4557], ["Pt", "4i", 0.0086, 0, 0.3365], ["Pt", "4i", 0.3352, 0, 0.1113]], "relaxed_in": "r²SCAN", "starting_structure": "a calculated one from the Alexandria database"}, "ground_state": {"method": "r²SCAN", "program": "our DFT code", "energy_above_hull_meV_per_atom": 73, "magnetic_order": "ferromagnetic", "kind_of_order_is_decided_in_this_method": false}, "notes_on_the_results": {"notes": ["The remaining notes are on the crystal's structure and ground state.", "The magnetic order is undecided, since the lowest states are too close to rank with confidence."]}, "run_times": {"this_property": ["Our DFT code, r²SCAN single point with Bader charges (9 atoms, 784 k-points, spin-polarised): 2.5 min on 16 vCPUs (Intel Xeon)."]}}